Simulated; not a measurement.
{"formula": "BiSe2", "space_group": "C2/m", "property": "point defect", "of": {"defect": "Bi vacancy"}, "method": {"name": "r²SCAN+rVV10 supercell at one k-point, searched from several starting structures in PBEsol, corrected for its size, and set against HSE06's band edges", "program": "VASP 6.6.1, with our DFT code for the band edges and the permittivity, and pydefect 0.10.1 for the correction"}, "notes": ["Charges from +3 to −3 were calculated, in a supercell of 48 atoms whose images lie 11.5 Å apart. There, at one mean-value k-point, away from Γ, VASP relaxed 25 defect structures with PBEsol, and then, with r²SCAN+rVV10, the best at each charge that the defect held. A relaxation stops, often at its first step in the second functional, once it is predicted to gain under 4 meV more in the first or 8 meV in the second, and that gain is counted. One that runs out of steps may have up to 50 meV left. The size correction (after Kumagai and Oba) uses a static permittivity of 13 to 93 by axis.", "Two or more of the vacancy's holes can bond the anions around it in many ways, and the search began from few of those. In our tests on cations' vacancies a wider one lowered some states by over 1 eV, and changed the stable charges of 25 of 38, mostly by adding a positive one low in the gap. So at the charges that hold that many holes the energy may be too high, and a stable charge or a level may be missing or wrong.", "The remaining notes are on the crystal's structure and ground state.", "The ground state's two gaps alone don't show whether spin–orbit coupling has inverted the bands.", "Without spin–orbit coupling, the gap in r²SCAN+rVV10 of a compound of Pb, Bi or Po can be far wider than the real one, as it is in PbTe and Bi₂Te₃.", "With spin–orbit coupling a gap in r²SCAN+rVV10 is usually too narrow, unless the bands are inverted, so it needn't be nearer the real one than the gap without."], "caution": "Some of these results are doubtful; see the notes after them.", "structure": {"cell": {"a": 11.213, "b": 4.103, "c": 8.035, "beta": 107.4}, "sites": [["Bi", "4i", 0.1013, 0, 0.3275], ["Se", "4i", 0.351, 0, 0.3911], ["Se", "4i", 0.3903, 0, 0.9299]], "relaxed_in": "r²SCAN+rVV10", "starting_structure": "a calculated one from the Alexandria database"}, "values": {"host_band_gap_eV": 1.03, "stable_charges": [1, -3], "further_charges_may_be_stable": true, "transition_levels": [{"charges": "+1/-3", "above_valence_band_eV": 0.65, "below_conduction_band_eV": 0.38}], "formation_energy_with_fermi_level_at_valence_band_top_eV": {"+3": 1.51, "+1": 0.51, "-1": 2.38, "-3": 3.13}, "formation_energy_with_fermi_level_in_mid_gap_eV": 1.03, "growth_for_these_energies": {"favours_the_defect": "most", "chemical_potentials_from_elements_at_0_K_eV": {"Bi": -1.1}, "in_equilibrium_with": ["the phases into which the crystal would decompose, in its place", "elemental Se", "solid Bi₂Se₃ from the Materials Project"]}}, "ground_state": {"method": "r²SCAN+rVV10", "program": "our DFT code", "energy_above_hull_meV_per_atom": 37, "magnetic_order": "none"}, "notes_on_the_results": {"notes": ["Aligned by the mean electrostatic potential, HSE06's valence-band top lies 0.18 eV below r²SCAN+rVV10's, and its conduction-band bottom 0.08 eV above r²SCAN+rVV10's, whose gap is 0.77 eV with the supercell's settings. These values leave out spin–orbit coupling, which narrows the ground state's gap by 0.50 eV. Unless it is said below, a deep level stays put while those edges move, so its depth changes by that edge's shift.", "The level (+1/−3) is where those two charges cross, but the charge −2 may be stable between them, since its hole might trap itself in so polar a crystal, and no distortion that would trap it was calculated. Whatever that state's energy, the charges −1 and −3 cross 0.37 eV above the valence-band top and 0.66 eV below the conduction-band bottom. The charge of +1 may not be stable at all, since the state at a charge of −2 may lie lower.", "At a charge of +1, one Se atom nearby moves 2.4 Å, into the empty site, and then has 4 Se at 2.53 to 2.94 Å. At a charge of −3, its 5 nearest Se (at first 2.69 to 2.98 Å away) move by up to 0.2 Å outwards and 0.6 Å inwards.", "At a charge of −1 it or the atoms near it can rearrange, but the best such structure that was found misses being stable by 0.56 eV where it comes nearest: one Se atom nearby moves 1.0 Å towards the site, and then has 1 Se at 2.35 Å, while 2 other Se atoms move 0.8 Å, and two Se have formed a bond of 2.44 Å.", "These energies put the crystal 37 meV per atom above its competing phases of other formulas, so it is taken as level with them, which narrows the chemical potentials' range or fixes them.", "At a charge of +3 at least one starting structure didn't settle, or rearranged the whole cell, and is left out.", "These further numbers aren't settled. A state at a charge of −2 isn't counted, since a carrier might trap itself more deeply. If it is counted, then by r²SCAN+rVV10's own states, at +3, +2, +1, 0, −1, −2 and −3, the metastable (−2/−3) lies 0.37 eV above the valence-band top, and (+1/−3) lies 0.38 eV below the conduction-band bottom.", "At a charge of +1 it has in effect become Se on Bi's site beside a vacancy of Se. No barrier to that change was calculated, so a plain vacancy may persist, with other levels. Only the nearest neighbours are listed, so longer bonds may be left out.", "The remaining notes are on the crystal's structure and ground state.", "The crystal's relaxation moved far from the starting structure.", "The crystal's relaxation began in space group P-1 with 6 atoms in the primitive cell, and ended within 0.03 Å of the higher symmetry of space group C2/m.", "Another structure of this formula, one from the Materials Project in space group C2/m too but with its atoms arranged differently, lies 22 meV per atom below the crystal."], "on_the_method": {"known_error": "This sort of defect wasn't checked systematically, but donors' levels deeper than 0.1 eV were 0.4 eV from measured ones on average, and anion vacancies' 0.6 eV; formation energies were 0.5 eV off for Schottky and Frenkel pairs, nearly all in halides, and a like calculation of neutral oxygen vacancies was 0.8 eV off."}}, "run_times": {"this_property": ["Our DFT code, r²SCAN single point, 2 runs (6 atoms): 9 s (64 k-points) and 16 s (216 k-points) on 4 vCPUs (AMD EPYC).", "Our DFT code, r²SCAN single point with band energies (6 atoms, 160 k-points, bands at 371 k-points): 13 s on 16 vCPUs (AMD EPYC).", "Our DFT code, r²SCAN single point with band energies, 4 runs (6 atoms, 160 k-points): from 15 s (bands at 45 k-points) to 19 s (bands at 15 k-points) on 4 vCPUs (AMD EPYC), summing to 71 s.", "Our DFT code, HSE06 single point with band energies (6 atoms, 105 k-points, bands at 8 k-points): 3.0 min on 16 vCPUs (AMD EPYC).", "Our DFT code, r²SCAN single point with band energies (6 atoms, 120 k-points, bands at 4 k-points): 11 s on 4 vCPUs (AMD EPYC).", "Our DFT code, r²SCAN DFPT Γ-point phonons, permittivity and Born charges with their ground state (6 atoms, 160 k-points, 972-point k-mesh for the density and further k-points of its own for the field's response): 88 s on 16 vCPUs (AMD EPYC).", "pydefect, finite-size charge corrections, 32 runs: 2 to 4 s each on 4 vCPUs, summing to 87 s.", "Its runs, timed or not, include those on the perfect crystal, and any on an element, but not those behind its hull of competing phases."]}}